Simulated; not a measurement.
{"formula": "Cr5Rh6Ge", "space_group": "Immm", "property": "orbital make-up of the electronic states", "method": {"name": "r²SCAN, with Löwdin's projections of the states", "program": "our DFT code", "known_error": "In our tests on 61 crystals, our DFT code and VASP agreed within 0.05 eV on a centre and 1 point on a share nine times in ten, but another choice of orbitals often changes a share by 10 to 60% of itself, and typically moves a centre by 0.1 eV, or by 0.3 for an early metal's d and 0.7 for a metal's p."}, "notes": ["Our DFT code projects the states on free atoms' orbitals, made orthogonal by Löwdin's method, and our own script averages over energy, so counts and shares are approximate.", "A shell's centre is the mean energy of the middle 80% of its filled states, over all its element's atoms, and its marks are the means around their 10% and 90% points. Its count includes its share of the bonds, so a formally empty shell has one too.", "Energies are from the Fermi level, and states are counted down to −12 eV, or −17 for Cr 3d, Ge 4s and Ge 4p. A shell may have gaps between its marks, so its centre is a mean and needn't be a level. Weight in a distant band can pull a mark far out, and the centre too.", "Densities of states are of both spins, and are converged to about 5%, except beside narrow peaks and in dips. Those at the Fermi level are averaged over about 0.1 eV, so beside a steep edge they take in its tail.", "The rest of the states lies in shells that aren't named, such as most elements' outer s, or in no orbital, as between the atoms. Most metals' empty p shells aren't projected on, so their neighbours' counts and shares take in part of that weight.", "The remaining notes are on the crystal's structure and ground state.", "r²SCAN can give a metal moments that are too large, or that the real one lacks, and can choose the wrong order.", "r²SCAN's large moments on Cr made several metals' volumes over 5% too large in our tests."], "values": {"filled_shells": {"Cr 3d": {"electrons_per_atom": 4.9, "centre_eV": -2.0, "lower_mark_eV": -4.3, "upper_mark_eV": -0.5}, "Rh 4d": {"electrons_per_atom": 8.3, "centre_eV": -2.88, "lower_mark_eV": -4.8, "upper_mark_eV": -0.9}, "Ge 4s": {"electrons_per_atom": 1.4, "centre_eV": -9.51, "lower_mark_eV": -10.7, "upper_mark_eV": -2.0}, "Ge 4p": {"electrons_per_atom": 2.8, "centre_eV": -4.47, "lower_mark_eV": -6.3, "upper_mark_eV": -0.9}}, "states_at_the_fermi_level_per_eV_per_atom": 0.74, "mean_states_per_eV_per_atom_in_ranges_from_the_fermi_level": {"−1.5 to 0 eV": 1.26, "−0.3 to 0 eV": 0.78, "0 to 0.3 eV": 0.67, "0 to 1.5 eV": 0.52}, "shares_at_the_fermi_level_percent": {"Cr 3d": 43, "Rh 4d": 38, "Ge 4p": 3, "Ge 4s": 1, "the rest": 15}, "states_at_the_fermi_level_per_eV_per_atom_of_its_element": {"Cr 3d": 0.77, "Rh 4d": 0.56, "Ge 4s": 0.053, "Ge 4p": 0.25}}, "structure": {"cell": {"a": 3.961, "b": 6.999, "c": 11.794}, "sites": [["Cr", "2a", 0, 0, 0], ["Cr", "4i", 0, 0, 0.3156], ["Cr", "4j", 0.5, 0, 0.1534], ["Rh", "4h", 0, 0.2223, 0.5], ["Rh", "8l", 0, 0.2641, 0.1667], ["Ge", "2d", 0.5, 0, 0.5]], "relaxed_in": "r²SCAN", "starting_structure": "a calculated one from the Alexandria database"}, "ground_state": {"method": "r²SCAN", "program": "our DFT code", "energy_above_hull_meV_per_atom": 0, "magnetic_order": "antiferromagnetic"}, "notes_on_the_results": {"notes": ["Within 1.5 eV of the Fermi level the density of states, per eV and atom and averaged over about 0.1 eV, is highest (1.64) at −0.80 eV. Within 1.5 eV of the Fermi level it is lowest (0.15) at +1.45 eV."]}, "run_times": {"this_property": ["Our DFT code, r²SCAN single point with density of states (24 atoms, 135 k-points, 1,020-point k-mesh for the density of states, spin-polarised): 98 s on 16 vCPUs (AMD EPYC)."]}}